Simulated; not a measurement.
{"step": "SiHF* → SiH* + F*", "face": "tetragonal MoSi₂(112)", "about": "Part of a network of reactions for the thermal atomic layer deposition of MoSi2 on itself. The slab was cut from the crystal at rev-vdW-DF2's lattice (a = 3.215, c = 7.867 Å), and is 8.3 Å thick, with its lowest 57% of atoms held and Si outermost. In rev-vdW-DF2 it had the lowest surface energy of 19 endings of 9 low-index faces that aren't polar, each in its smallest cell, at chemical potentials midway between those of the film's equilibria with its two neighbouring solids. In rev-vdW-DF2's tests of this slab with Cl, CO and an adatom, a finer k-mesh than the energies' moved an energy of adsorption by up to 0.02 eV (1.8%), a wider cell (where the site was the same) by 0.03 eV (2.3%), and more held layers by 0.09 eV (7.4%), where the percentages are of those energies' mean size. Its outer atoms shift off their symmetric places, in patterns that lie within 0.02 eV a cell of one another. The film is taken to be this form of the crystal, though it may grow in another, or be amorphous.", "method": "Plane-wave PAW DFT in our DFT code. rev-vdW-DF2 made the structures and vibrations, from starts that learned potentials proposed, and r²SCAN+rVV10, optB88-vdW and RPBE are single points on those structures. optB88-vdW is close kin to rev-vdW-DF2, so their agreement shows little, and RPBE has no dispersion, so it binds large fragments too weakly. A star marks what is adsorbed. Each fragment is alone in its cell on a clean face, where a film that grows is crowded and rough. Energies are electronic, with no zero-point energy unless they say so. The slab is Mo24Si60, with its lowest 48 atoms held, in a cell of 1.24 nm² by 25 Å, with a dipole correction. Its k-mesh is 2×2 shifted for structures and 3×3 for energies, which are extrapolated from a Gaussian smearing of 0.2 eV. Each energy had a search for lower electronic states. rev-vdW-DF2's also tested for a magnet, and the other methods have spin only where it found one. Wavenumbers are with the slab held still, so by the reduced mass the stretch of a bond to one of its atoms is too low, by up to about half where that atom is much the lighter. Reactants and products are each at their lowest found, and apart, from runs that aren't among those timed here. Atoms count as bonded within 1.22 times the sum of their covalent radii plus 0.1 Å, and hollows of different stacking aren't told apart.", "search": "The learned potential PET-MAD began 18 scans and 40 guesses with the bonds half made, and refined the lowest, which it also tried at 24 other places. DFT tried 1 of the lowest paths, and a lower one may exist. Moves between sites and conformers are taken to be faster than the step. One calculator jumped between all these structures, which is the likely cause of any warning on its trajectory's energy.", "known_errors": ["Against 15 barriers of small molecules on Ru, Rh, Ir and NiAl, derived from measurements (three are those of functionals that match molecular beams, one of them RPBE), the mean absolute error was 0.41 eV (46% of the mean size) in rev-vdW-DF2, 0.50 (55%) in r²SCAN+rVV10, 0.35 (39%) in optB88-vdW and 0.16 (18%) in RPBE. On average rev-vdW-DF2 put the 7 from the gas 0.56 eV (77%) too low, the 5 splittings on the surface 0.29 eV (31%) too low and the 3 recombinations 0.28 eV (22%) too high. In rev-vdW-DF2, 29 differences between them of over 0.2 eV (0.87 on average) were 58% off, and 86% had the right sign. So rev-vdW-DF2 missed our pass mark (0.2 eV and 25%, with differences under 50% off and 85% right in sign). RPBE met it. Trends between faces are barely tested. No measured case had a halogen, a precursor or a large ligand, or was on Mo or a silicide.", "A random 162 steps were searched again on PET-MAD alone, about three times as hard and from another seed. In rev-vdW-DF2 its top was over 0.1 eV lower (about 14% of a typical barrier) in 24, and that much higher in 11. Only 10 of the lower ones were converged saddles that lead to the products, and those were at most 0.5 eV lower.", "As a test of the program alone, VASP made r²SCAN+rVV10 single points on the same structures for 1099 steps of smaller fragments without spin. Its barriers differed from our DFT code's by a mean 0.004 eV (0.6% of their mean size), and by at most 0.03."], "outcome": "The top is a saddle that was converged on DFT's forces, with a negative curvature along its mode. DFT relaxations from its two sides gave the structures before and after it. Those could stop at 0.05 eV/Å, so either may be a shelf and no true minimum.", "top_above_the_reactants_eV": {"rev-vdW-DF2": 0.52, "r²SCAN+rVV10": 0.56, "optB88-vdW": 0.6, "RPBE": 0.59, "range": "0.08 eV, 14% of their mean size (0.08 eV without RPBE)"}, "reaction_energy_eV": {"rev-vdW-DF2": -0.34, "r²SCAN+rVV10": -0.4, "optB88-vdW": -0.26, "RPBE": -0.38, "range": "0.14 eV, 41% of their mean size (0.14 eV without RPBE)", "signs": "agree"}, "rates": {"about": "By transition-state theory, at kT/h over the highest in free energy of the top and the two sides, with no tunnelling, diffusion or count of equivalent paths. Where two fragments meet, a constant is per site, and is to be multiplied by both coverages. The adsorbate's atoms vibrate harmonically on a rigid slab, with imaginary modes and those under 50 cm⁻¹ raised to that, which understates the entropy of what is loosely bound.", "°C": [200, 300, 400], "forward": {"rev-vdW-DF2_zero_point_change_to_the_top_eV": -0.02, "rev-vdW-DF2_prefactor_over_the_top_at_300_°C_per_s": "1.7e+12", "log10_rate_constant_per_s": {"rev-vdW-DF2": [6.9, 7.9, 8.6], "r²SCAN+rVV10": [6.4, 7.5, 8.2], "optB88-vdW": [6.0, 7.1, 7.9], "RPBE": [6.1, 7.2, 8.0], "range": [0.9, 0.8, 0.7], "range_without_RPBE": [0.9, 0.8, 0.7]}}, "backward": {"rev-vdW-DF2_zero_point_change_to_the_top_eV": 0.01, "rev-vdW-DF2_prefactor_over_the_top_at_300_°C_per_s": "3.2e+12", "log10_rate_constant_per_s": {"rev-vdW-DF2": [3.3, 4.9, 6.0], "r²SCAN+rVV10": [2.1, 3.9, 5.2], "optB88-vdW": [3.2, 4.9, 6.0], "RPBE": [2.0, 3.8, 5.1], "range": [1.3, 1.1, 0.9], "range_without_RPBE": [1.2, 1.0, 0.8]}}}, "in_rev-vdW-DF2": {"apart": {"SiHF*": "Si to 1 Mo and 1 Si", "F*": "F to 1 Si", "SiH*": "Si to 1 Mo and 4 Si"}, "along_the_path": {"before": {"eV_against_the_top_on_the_structures_mesh": -0.02, "parting_F1–Si2_Å": 1.67, "bonded": "Si to 1 Mo and 4 Si"}, "top": {"eV_against_the_top_on_the_structures_mesh": 0.0, "parting_F1–Si2_Å": 1.75, "bonded": "F to 1 Si; Si to 1 Mo and 4 Si"}, "after": {"eV_against_the_top_on_the_structures_mesh": -0.87, "parting_F1–Si2_Å": 3.2, "bonded": "F to 1 Si; Si to 2 Mo and 4 Si"}}, "at_the_top": {"bonds_to_the_slab_Å": {"F1–Si(s)": [2.22], "Si2–Si(s)": [2.53, 2.56, 2.57, 2.82], "Si2–Mo(s)": [2.65]}, "own_bonds_Å": {"F1–Si2": 1.75, "Si2–H3": 1.49}, "bader_charge_e": -0.28, "bader_charges_e": {"F1": -0.87, "Si2": 1.21, "H3": -0.62}, "work_function_eV": {"clean": 4.58, "with_it": 4.64}, "d_band_centre_of_the_bonded_atoms_when_clean_eV": -0.28, "largest_move_of_a_slab_atom_Å": 0.93, "wavenumbers_cm-1": "70i 133 168 222 284 523 555 775 2126", "structure_Å": "F1 0.00 0.00 1.76; Si2 1.34 -0.33 0.67; H3 2.35 -0.65 1.72; Si(s) -0.89 0.61 -0.18; Si(s) 2.01 -0.80 -1.76; Mo(s) 1.21 1.62 -1.11; Si(s) 0.32 -2.36 -0.44; Si(s) 3.64 0.82 -0.47"}}, "doubts": ["Some of these results are doubtful; see the notes after them."], "notes_on_the_results": {"doubts": ["SiH* moves distant atoms of the slab by up to 0.42 Å, so its energy may include a change of the face itself.", "The top moves distant atoms of the slab by up to 0.5 Å, so its energy may include a change of the face itself."]}, "run_times": ["a search for a fragment's poses with the learned potential PET-MAD (87 atoms): 109 s on 16 vCPUs (AMD EPYC).", "a search for a step's saddles with the learned potential PET-MAD (87 atoms): 906 s on 16 vCPUs (AMD EPYC).", "rev-vdW-DF2 search for a saddle and its ends in our DFT code, with the learned potential PET-MAD choosing the steps (87 atoms): 235 s on 16 vCPUs (AMD EPYC).", "rev-vdW-DF2 relaxation of a slab in our DFT code (84 atoms): 23 s on 16 vCPUs (AMD EPYC).", "rev-vdW-DF2 single point on a slab in our DFT code, with a search for lower electronic states, 3 runs (84 to 87 atoms): 16 to 216 s each on 16 vCPUs (AMD EPYC).", "r²SCAN+rVV10 single point on a slab in our DFT code, with a search for lower electronic states, 2 runs (84 to 87 atoms): 92 to 96 s each on 16 vCPUs (AMD EPYC).", "optB88-vdW single point on a slab in our DFT code, with a search for lower electronic states, 2 runs (84 to 87 atoms): 29 s each on 16 vCPUs (AMD EPYC).", "RPBE single point on a slab in our DFT code, with a search for lower electronic states, 2 runs (84 to 87 atoms): 23 to 41 s each on 16 vCPUs (AMD EPYC).", "rev-vdW-DF2 force constants of an adsorbate by finite differences in our DFT code (87 atoms): 159 s on 16 vCPUs (AMD EPYC)."]}